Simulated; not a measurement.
{"formula": "RbSiHSe3", "space_group": "C2/m", "property": "effective masses", "method": {"name": "r²SCAN+rVV10 without spin–orbit coupling or phonons, as the bare bands' conductivity masses, averaged over each edge's carriers at 300 K", "program": "The DFT code and BoltzTraP2 26.3.1", "known_error": "In our tests against HSE06 with spin–orbit coupling, r²SCAN's mean masses were 8% off for the electrons of 12 semiconductors and 13% off for the holes of nine, which were mostly too light."}, "notes": ["A carrier's mass is the harmonic mean over directions.", "The distance to the next band is the least at one k-point, among the states within 0.1 eV of the edge.", "Coordinates of k are in the reciprocal axes of the conventional cell.", "The remaining notes are on the crystal's structure and ground state.", "The gap in r²SCAN+rVV10 is typically 20 to 30% too narrow, by our tests."], "values": {"electron_mass_mₑ": 0.53, "electron_masses_by_direction_mₑ": {"at 8° from a": 0.32, "along b": 0.49, "at 8° from the normal to the ab plane": 1.9}, "electron_density_of_states_mass_mₑ": 0.64, "effective_density_of_conduction_states_at_300_K_per_cm3": 1.3e+19, "conduction_bottom_at": "zone-boundary point k = (0, 0, 0.5)", "distance_to_the_next_conduction_band_eV": 0.29, "hole_mass_mₑ": 1.0, "hole_masses_by_direction_mₑ": {"along b": 0.77, "at 14° from the normal to the ab plane": 0.97, "at 14° from a": 1.8}, "hole_density_of_states_mass_mₑ": 1.4, "effective_density_of_valence_states_at_300_K_per_cm3": 4.3e+19, "valence_top_at": "zone-boundary point k = (0, 0, 0.5)", "distance_to_the_next_valence_band_eV": 0.05}, "structure": {"cell": {"a": 13.211, "b": 7.435, "c": 6.578, "beta": 110.47}, "sites": [["Rb", "4i", 0.1484, 0, 0.7606], ["Si", "4i", 0.4353, 0, 0.6478], ["H", "4g", 0, 0.2439, 0], ["Se", "4i", 0.3795, 0, 0.274], ["Se", "8j", 0.1157, 0.241, 0.2418]], "relaxed_in": "r²SCAN+rVV10", "starting_structure": "a calculated one from the Alexandria database"}, "ground_state": {"method": "r²SCAN+rVV10", "program": "dft", "energy_above_hull_meV_per_atom": 20, "magnetic_order": "none"}, "run_times": {"this_property": ["r²SCAN+rVV10 single point with band energies, 6 runs (12 atoms, 32 k-points): from 6 s (bands at 55 k-points) to 29 s (bands at 320 k-points) on 16 vCPUs (Intel Xeon), summing to 1.7 min.", "BoltzTraP2, band interpolation and Boltzmann transport (12 atoms, 5 bands, 606 irreducible k-points): 32 s on 4 vCPUs (AMD EPYC).", "Together these used 29 vCPU-minutes."]}}